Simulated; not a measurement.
{"formula": "SrPd2ZnGa", "space_group": "I-4m2", "property": "optical response and colour of a metal", "method": {"name": "r²SCAN", "program": "dft", "known_error": "In our tests on 21 metals, its reflectance near 633 nm missed the measured one by 4 percentage points in the median, but by 19 to 28 in copper, TiN and AuAl₂, and in an earlier test by 38 in VN."}, "notes": ["The spectrum is that of independent particles, without local fields or spin–orbit coupling. The free electrons' damping isn't calculated, but taken as 0.1 eV. The transitions between bands are smeared by 0.1 eV, and their lifetimes, which would smooth peaks and dips, are left out.", "A reflectance is a flat surface's at normal incidence, and the colour is that of its mirror reflection in daylight. They and ε are means over polarisations. The film is free-standing and has that mean ε, and the sunlight is AM1.5G. The sphere is far smaller than the wavelength, and a value for a range is a mean over photon energy.", "The lowest plasmon is taken as the first energy at which ε₁ rises through zero with an ε₂ under 2, or under 5 if that zero is sharp. The strongest peak of energy loss can lie far higher. Over 8 eV ε₁ often grazes zero, so the plasmon can be many eV wide, and another zero could have counted. Its energy hasn't been tested against measurement."], "caution": "The crystal's structure or ground state is in some doubt; see the notes after the results.", "structure": {"cell": {"a": 4.325, "c": 10.741}, "sites": [["Sr", "2a", 0, 0, 0], ["Pd", "4e", 0, 0, 0.3731], ["Zn", "2c", 0, 0.5, 0.25], ["Ga", "2d", 0, 0.5, 0.75]], "relaxed_in": "r²SCAN", "starting_structure": "a calculated one from the Alexandria database"}, "values": {"unscreened_plasma_energy_of_free_electrons_eV": 5.53, "least_unscreened_plasma_energy_over_polarisations_eV": 4.12, "polarisation_of_plasmon_and_onset": "across c", "lowest_plasmon_eV": 11.76, "interband_onset_eV": null, "reflectance_percent": {"450 nm": 52, "550 nm": 65, "633 nm": 75, "650 nm": 75}, "permittivity_at_633_nm": {"ε1": -13, "ε2": 11}, "interband_ε2": {"0.5 eV": 33, "0.75 eV": 62, "1 eV": 27, "1.25 eV": 27, "1.5 eV": 20, "2 eV": 9.5, "3 eV": 7.3, "5 eV": 3.3}, "plasmonic_quality_−ε1/ε2_at_633_nm": 1.2, "colour_CIELAB": {"L*": 85, "a*": 4, "b*": 12, "C*": 13}, "sunlight_absorbed_by_an_opaque_piece_percent": 30, "daylight_through_a_10_nm_film_percent": 40, "width_of_hyperbolic_range_eV": 0.0, "absorption_of_a_small_sphere_in_water_um2_per_um3": {"400 to 700 nm": 28, "700 to 1350 nm": 3.9}, "mean_interband_ε2_from_800_to_2500_nm": 35}, "ground_state": {"method": "r²SCAN", "program": "dft", "energy_above_hull_meV_per_atom": 66, "magnetic_order": "none"}, "notes_on_the_results": {"notes": ["The free electrons' plasma energy is 5.53 eV (6.1 across c and 4.1 along c). The plasmon is given for light polarised across c, where the crystal conducts best. That polarisation's ε₁ first rises through zero at 6.01 eV, but with an ε₂ of 2.7 that is too damped to count as a plasmon. With such a loss a zero counts only if its width is under a fifth of its energy, and this one's width is 4.29 eV. The lowest zero that is sharp, or has little loss, is the plasmon at 11.76 eV. By axis, the lowest plasmons are: none under 8 eV (a zero at 6.01 eV is too damped) across c and 6.54 eV (a zero at 0.54 eV is too damped) along c.", "Up to 8 eV, the mean ε₂ of the transitions between bands has a local peak of 67 at 0.7 eV. For light polarised across c, the ε₂ of the transitions between bands is already over 1 at 0.3 eV, the lowest energy that is looked at, so no onset is given. A clear window, in which it stays under 1 just above the plasmon, is looked for only where the plasmon lies under 5 eV.", "At 633 nm, depending on the polarisation, it reflects 76% across c and 72% along c, a contrast of 4 points.", "Between 0.5 and 5 eV, a small sphere of it in water absorbs with its most prominent peak at 4.48 eV, where its cross-section for each volume is 111 μm² per μm³ and ε is −1.9 + 2.6i. The sphere's plasmon needs ε₁ near −3.5 and a small ε₂.", "From 4.94 eV to 6.00 eV, ε₁ is negative for one polarisation and positive for another, and that is the widest of several such stretches. But to count as hyperbolic it has to be larger in size than ε₂ in both, and no such range is 0.05 eV wide. Within that stretch it comes nearest at 5.40 eV, where ε is −1.3 + 3.3i across c and 0.71 + 3.1i along c.", "The remaining notes are on the crystal's structure and ground state.", "Another structure of this formula, one from our own calculations in space group P4/nmm, lies 63 meV per atom below the crystal."]}, "run_times": {"this_property": ["r²SCAN single point with independent-particle optics (5 atoms, 576 k-points, 82 bands, k·p interpolation between the k-points): 72 s on 4 vCPUs (AMD EPYC)."]}}